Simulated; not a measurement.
{"material": "amorphous Si₄₀Y₃₂B₂₈ oxide", "family": "silicate glasses and oxynitrides", "design": {"base": "B", "second": "Si", "second_percent": 40, "third": "Y", "third_percent": 32, "fourth": null, "fourth_percent": 0, "nitrogen": 0}, "nominal_atomic_percent": {"B": 10.37, "O": 62.96, "Si": 14.81, "Y": 11.85}, "method": "One cell of this glass, which learned potentials quenched from the melt and DFT then relaxed. One cell's values scatter about the glass's. Springs kept the hot anions from pairing. So fast a quench leaves more disorder than a real glass has, and the composition may really crystallise or unmix. VASP then calculated the cells in r²SCAN+rVV10 at one k-point, without spin. A cell counts as relaxed if no force is over 0.15 eV/Å. A learned potential proposes how the ions follow a strain or a field, and directions in which it slides are pinned. That can leave one cell's modulus a fifth too high. The moduli are Voigt's averages, an upper bound. Neighbours are counted within 1.32 times the cation's usual distance to its three nearest anions, and their means are over the cations. The mean bond length averages each kind of bond's median. The formation energy is from the elements' crystals and molecules, whose runs had their own cutoff and k-meshes, with no correction. The electrons' responses are plain r²SCAN's. The spectrum is of independent electrons on a finer mesh, with the empty bands raised by HSE06's shift. Tauc's line is fitted where α is 30,000 to 200,000 per cm, and no gap is given where it ends well below the cells' lowest transitions. The index is at 633 nm, from ε∞ in a finite field, with that spectrum's dispersion.", "check_against_measurements": {"summary": "Against measurements on dense films and bulk glasses of oxides and oxynitrides, this method's mean error, and its root-mean-square error in a change, were: density 1% low and 5% (45 cases); Young's modulus 18% low and 21% (29 cases); index 1% high and 3% (34 cases); dielectric constant κ 3% low and 37% (76 cases); Tauc gap 13% low and 23% (31 cases, and 1 with no value). Over amorphous materials of all sorts, they were 1% high and 2% for 50 bond lengths, and 1% high and 13% for 53 coordination numbers. No formation energy or thermal conductivity was compared.", "properties": {"density": {"bar": "met", "least_change_taken_as_resolved": "12%"}, "Young's modulus": {"bar": "missed, with an error in a change of 21% (23% among films), against a bar of 11% and 64% for predicting no change", "least_change_taken_as_resolved": "26%"}, "refractive index": {"bar": "missed, with an error in a change of 4.1% among films, against a bar of 3.5% and 19% for predicting no change", "least_change_taken_as_resolved": "7%"}, "dielectric constant κ": {"bar": "missed, with an error in a change of 37% (45% among films), against a bar of 15% and 90% for predicting no change", "least_change_taken_as_resolved": "57%"}, "Tauc gap": {"bar": "missed, with an error in a change of 23%, against a bar of 9% and 39% for predicting no change", "least_change_taken_as_resolved": "26%"}, "mean bond length": {"bar": "missed, with an error in a change of 2.7% among films, against a bar of 2% and 22% for predicting no change", "least_change_taken_as_resolved": "4%"}, "mean coordination number": {"bar": "missed, with an error in a change of 13% (15% among films), against a bar of 10% and 69% for predicting no change", "least_change_taken_as_resolved": "17%"}}}, "atoms_in_the_cell": {"B": 10, "O": 63, "Si": 15, "Y": 12}, "density_g_per_cm3": 3.401, "youngs_modulus_gpa": 90.148, "mean_coordination": 4.811, "mean_bond_length_angstrom": 1.946, "formation_energy_ev_per_atom": -3.146, "static_dielectric_constant": 8.588, "refractive_index": 1.687, "tauc_gap_ev": 6.471, "bulk_modulus_gpa": 66.316, "shear_modulus_gpa": 35.396, "electronic_dielectric_constant": 2.799, "hse06_gap_between_levels_at_gamma_ev": 6.135, "failures": [], "structure_from_the_learned_potential": {"cubic_cell_side_angstrom": 10.866, "positions_angstrom": {"B": [[5.992, 1.165, 6.064], [1.117, 9.466, 4.682], [10.79, 6.605, 8.269], [6.467, 2.843, 4.362], [1.914, 0.738, 9.517], [7.901, 9.505, 2.379], [1.282, 3.228, 9.434], [1.016, 7.48, 1.076], [9.525, 8.793, 5.614], [3.29, 8.429, 1.778]], "O": [[8.095, 5.614, 0.084], [0.779, 6.186, 7.457], [6.658, 10.099, 2.445], [1.414, 6.186, 0.965], [7.257, 0.733, 10.105], [5.653, 2.445, 5.669], [6.814, 7.389, 6.842], [1.261, 2.793, 4.155], [2.098, 2.122, 9.289], [5.055, 1.343, 0.288], [5.826, 7.556, 9.817], [3.778, 4.417, 8.233], [6.663, 1.716, 3.561], [5.485, 2.143, 8.496], [1.309, 10.195, 3.57], [1.773, 4.4, 9.866], [8.989, 10.361, 2.628], [2.319, 9.088, 5.394], [1.966, 8.476, 1.416], [1.383, 5.878, 3.536], [10.735, 4.245, 1.844], [10.532, 1.302, 5.684], [3.397, 6.714, 6.248], [0.782, 1.76, 1.879], [3.851, 9.222, 2.671], [5.285, 10.522, 8.934], [7.808, 3.293, 5.022], [10.826, 3.199, 9.17], [1.213, 0.168, 10.467], [8.035, 9.491, 8.606], [3.366, 1.615, 2.804], [9.389, 7.576, 6.236], [9.569, 2.177, 0.408], [10.786, 9.115, 5.198], [4.223, 4.386, 0.084], [7.97, 6.035, 4.648], [6.399, 4.827, 9.055], [2.417, 1.095, 5.699], [10.283, 4.488, 4.954], [7.894, 8.172, 2.052], [2.698, 0.061, 8.548], [4.887, 8.769, 5.066], [8.477, 5.136, 6.793], [10.655, 7.99, 0.925], [9.181, 2.203, 2.837], [3.474, 6.474, 9.632], [5.706, 3.866, 3.752], [9.174, 10.051, 0.022], [4.095, 8.815, 7.49], [8.436, 9.597, 5.454], [7.275, 0.934, 6.47], [4.859, 6.211, 3.878], [2.401, 3.875, 2.076], [9.454, 0.977, 8.891], [4.21, 7.501, 1.199], [5.765, 4.966, 6.209], [5.023, 0.245, 6.108], [1.43, 3.18, 6.707], [3.513, 4.154, 5.242], [8.279, 3.333, 9.339], [3.542, 8.965, 10.091], [6.828, 3.356, 0.67], [9.97, 7.05, 9.11]], "Si": [[9.559, 2.396, 9.649], [1.999, 2.439, 2.783], [7.317, 4.377, 10.343], [4.37, 7.594, 10.432], [3.617, 8.25, 5.956], [5.681, 1.087, 9.704], [4.885, 4.911, 4.809], [1.249, 5.106, 2.174], [8.759, 4.636, 5.136], [1.073, 2.028, 5.616], [8.532, 10.657, 9.55], [3.328, 4.821, 9.731], [3.829, 9.814, 8.763], [8.067, 6.641, 6.198], [10.278, 2.709, 1.814]], "Y": [[0.207, 10.195, 1.379], [6.994, 3.453, 7.39], [5.102, 6.257, 7.878], [7.509, 1.213, 1.554], [1.495, 5.175, 5.585], [3.576, 2.588, 7.011], [3.588, 10.77, 4.253], [5.729, 7.952, 3.074], [8.606, 7.651, 10.751], [6.624, 9.593, 6.955], [4.78, 3.141, 1.621], [8.777, 0.873, 4.647]]}}, "structure_relaxed_by_dft": {"cubic_cell_side_angstrom": 10.834, "positions_angstrom": {"B": [[5.975, 1.158, 6.055], [1.115, 9.467, 4.668], [10.761, 6.6, 8.251], [6.441, 2.825, 4.336], [1.888, 0.726, 9.471], [7.915, 9.451, 2.391], [1.284, 3.216, 9.399], [1.009, 7.471, 1.069], [9.499, 8.769, 5.597], [3.283, 8.418, 1.791]], "O": [[8.083, 5.584, 0.089], [0.79, 6.18, 7.445], [6.671, 10.064, 2.442], [1.414, 6.178, 0.957], [7.226, 0.751, 10.054], [5.629, 2.432, 5.638], [6.809, 7.35, 6.837], [1.238, 2.763, 4.148], [2.101, 2.109, 9.249], [5.011, 1.325, 0.285], [5.844, 7.538, 9.821], [3.748, 4.418, 8.214], [6.628, 1.692, 3.535], [5.45, 2.142, 8.461], [1.303, 10.208, 3.56], [1.769, 4.379, 9.87], [9.005, 10.295, 2.661], [2.321, 9.065, 5.364], [1.957, 8.466, 1.434], [1.375, 5.903, 3.531], [10.7, 4.245, 1.846], [10.482, 1.298, 5.709], [3.387, 6.678, 6.221], [0.789, 1.769, 1.856], [3.858, 9.216, 2.676], [5.264, 10.489, 8.896], [7.787, 3.272, 4.992], [10.8, 3.19, 9.122], [1.167, 0.173, 10.419], [8.011, 9.446, 8.59], [3.365, 1.62, 2.8], [9.385, 7.541, 6.205], [9.546, 2.181, 0.395], [10.751, 9.137, 5.197], [4.23, 4.403, 0.099], [7.947, 6.02, 4.618], [6.38, 4.809, 9.02], [2.408, 1.092, 5.696], [10.265, 4.473, 4.907], [7.882, 8.117, 2.061], [2.662, 0.033, 8.506], [4.898, 8.729, 5.062], [8.469, 5.104, 6.757], [10.616, 7.981, 0.905], [9.155, 2.179, 2.825], [3.472, 6.473, 9.615], [5.689, 3.858, 3.726], [9.098, 10.06, 0.069], [4.081, 8.771, 7.47], [8.385, 9.546, 5.434], [7.26, 0.94, 6.473], [4.822, 6.195, 3.847], [2.395, 3.883, 2.091], [9.435, 0.957, 8.856], [4.2, 7.48, 1.219], [5.737, 4.942, 6.18], [5.012, 0.23, 6.094], [1.414, 3.185, 6.696], [3.488, 4.125, 5.198], [8.251, 3.315, 9.292], [3.549, 8.95, 10.082], [6.815, 3.319, 0.655], [9.922, 7.045, 9.075]], "Si": [[9.536, 2.385, 9.604], [1.994, 2.441, 2.781], [7.299, 4.353, 10.305], [4.377, 7.579, 10.424], [3.607, 8.216, 5.93], [5.646, 1.085, 9.668], [4.855, 4.897, 4.779], [1.244, 5.112, 2.175], [8.739, 4.616, 5.091], [1.057, 2.018, 5.619], [8.496, 10.627, 9.525], [3.316, 4.824, 9.72], [3.808, 9.777, 8.736], [8.058, 6.611, 6.176], [10.246, 2.708, 1.804]], "Y": [[0.205, 10.177, 1.383], [6.973, 3.435, 7.355], [5.089, 6.238, 7.857], [7.502, 1.18, 1.535], [1.492, 5.174, 5.574], [3.566, 2.598, 6.987], [3.605, 10.763, 4.241], [5.734, 7.925, 3.075], [8.559, 7.627, 10.721], [6.595, 9.548, 6.935], [4.776, 3.126, 1.615], [8.753, 0.85, 4.636]]}}, "run_times": ["melt and quench on the learned potential PET-MAD-S 1.6 (with VASP's single points, to correct its pressure), 6 runs (97 to 100 atoms): 5,455 to 7,340 s each on 4 vCPUs (AMD EPYC, Intel Xeon).", "r²SCAN+rVV10 relaxation in VASP, 6 runs (97 to 100 atoms): 417 to 5,673 s each on 16 vCPUs (AMD EPYC).", "r²SCAN response to a field in VASP, 4 runs (97 to 100 atoms): 742 to 2,798 s each on 16 vCPUs (AMD EPYC, Intel Xeon).", "r²SCAN+rVV10 force constants in VASP, 4 runs (97 to 100 atoms): 457 to 810 s each on 16 vCPUs (AMD EPYC).", "r²SCAN+rVV10 elastic constants in VASP, 6 runs (97 to 100 atoms): 502 to 1,386 s each on 16 vCPUs (AMD EPYC, Intel Xeon).", "HSE06 levels in VASP, 4 runs (97 to 100 atoms): 141 to 290 s each on 16 vCPUs (AMD EPYC, Intel Xeon).", "r²SCAN optical spectrum in VASP, 4 runs (97 to 100 atoms): 523 to 843 s each on 16 vCPUs (AMD EPYC, Intel Xeon).", "r²SCAN response to a field in VASP (again, by damped steps, as the Born charges had missed their sum rule) (100 atoms): 2,861 s on 16 vCPUs (AMD EPYC)."]}